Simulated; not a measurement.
{"step": "CH3CH* → CH3* + CH*", "face": "PtSi(011)", "about": "Part of a network of reactions for the thermal atomic layer deposition of PtSi on itself. The slab was cut from the crystal at rev-vdW-DF2's lattice (a = 5.657, b = 3.626, c = 5.967 Å), and is 8.2 Å thick, with its lowest 50% of atoms held and Si outermost. In rev-vdW-DF2 it had the lowest surface energy of 37 endings of 9 low-index faces that aren't polar, each in its smallest cell, at chemical potentials midway between those of the film's equilibria with its two neighbouring solids. In rev-vdW-DF2's tests of this slab with Cl, CO and an adatom, a finer k-mesh than the energies' moved an energy of adsorption by up to 0.02 eV (1.4%), and more held layers by 0.11 eV (9.7%), where the percentages are of those energies' mean size.", "method": "Plane-wave PAW DFT in our DFT code. rev-vdW-DF2 made the structures and vibrations, from starts that learned potentials proposed, and r²SCAN+rVV10, optB88-vdW and RPBE are single points on those structures. optB88-vdW is close kin to rev-vdW-DF2, so their agreement shows little, and RPBE has no dispersion, so it binds large fragments too weakly. A star marks what is adsorbed. Each fragment is alone in its cell on a clean face, where a film that grows is crowded and rough. Energies are electronic, with no zero-point energy unless they say so. The slab is Pt48Si48, with its lowest 48 atoms held, in a cell of 1.58 nm² by 25 Å, with a dipole correction. Its k-mesh is 2×2 shifted for structures and 2×2 shifted for energies, which are extrapolated from a Gaussian smearing of 0.2 eV. Each energy had a search for lower electronic states. rev-vdW-DF2's also tested for a magnet, and the other methods have spin only where it found one. Wavenumbers are with the slab held still, so by the reduced mass the stretch of a bond to one of its atoms is too low, by up to about half where that atom is much the lighter. Reactants and products are each at their lowest found, and apart, from runs that aren't among those timed here. Atoms count as bonded within 1.22 times the sum of their covalent radii plus 0.1 Å, and hollows of different stacking aren't told apart.", "search": "The learned potential PET-MAD began 18 scans and 40 guesses with the bonds half made, and refined the lowest, which it also tried at 24 other places. Another learned potential climbed from 32 copies of the lowest tops. DFT tried 3 of the lowest paths, and a lower one may exist. Moves between sites and conformers are taken to be faster than the step. One calculator jumped between all these structures, which is the likely cause of any warning on its trajectory's energy.", "known_errors": ["Against 15 barriers of small molecules on Ru, Rh, Ir and NiAl, derived from measurements (three are those of functionals that match molecular beams, one of them RPBE), the mean absolute error was 0.41 eV (46% of the mean size) in rev-vdW-DF2, 0.50 (55%) in r²SCAN+rVV10, 0.35 (39%) in optB88-vdW and 0.16 (18%) in RPBE. On average rev-vdW-DF2 put the 7 from the gas 0.56 eV (77%) too low, the 5 splittings on the surface 0.29 eV (31%) too low and the 3 recombinations 0.28 eV (22%) too high. In rev-vdW-DF2, 29 differences between them of over 0.2 eV (0.87 on average) were 58% off, and 86% had the right sign. So rev-vdW-DF2 missed our pass mark (0.2 eV and 25%, with differences under 50% off and 85% right in sign). RPBE met it. Trends between faces are barely tested. No measured case had a halogen, a precursor or a large ligand, or was on Mo or a silicide.", "A random 162 steps were searched again on PET-MAD alone, about three times as hard and from another seed. In rev-vdW-DF2 its top was over 0.1 eV lower (about 14% of a typical barrier) in 24, and that much higher in 11. Only 10 of the lower ones were converged saddles that lead to the products, and those were at most 0.5 eV lower.", "As a test of the program alone, VASP made r²SCAN+rVV10 single points on the same structures for 1099 steps of smaller fragments without spin. Its barriers differed from our DFT code's by a mean 0.004 eV (0.6% of their mean size), and by at most 0.03."], "outcome": "The top is a saddle that was converged on DFT's forces, with a negative curvature along its mode. DFT relaxations from its two sides gave the structures before and after it. Those could stop at 0.05 eV/Å, so either may be a shelf and no true minimum.", "top_above_the_reactants_eV": {"rev-vdW-DF2": 2.29, "r²SCAN+rVV10": 2.36, "optB88-vdW": 2.34, "RPBE": 2.24, "range": "0.12 eV, 5% of their mean size (0.07 eV without RPBE)"}, "reaction_energy_eV": {"rev-vdW-DF2": -0.01, "r²SCAN+rVV10": -0.18, "optB88-vdW": -0.05, "RPBE": -0.08, "range": "0.17 eV, of values near zero (0.17 eV without RPBE)", "signs": "too near zero to tell"}, "rates": {"about": "By transition-state theory, at kT/h over the highest in free energy of the top and the two sides, with no tunnelling, diffusion or count of equivalent paths. Where two fragments meet, a constant is per site, and is to be multiplied by both coverages. The adsorbate's atoms vibrate harmonically on a rigid slab, with imaginary modes and those under 50 cm⁻¹ raised to that, which understates the entropy of what is loosely bound.", "°C": [200, 300, 400], "forward": {"rev-vdW-DF2_zero_point_change_to_the_top_eV": -0.11, "rev-vdW-DF2_prefactor_over_the_top_at_300_°C_per_s": "6.1e+12", "log10_rate_constant_per_s": {"rev-vdW-DF2": [-10.5, -6.3, -3.4], "r²SCAN+rVV10": [-11.2, -7.0, -4.0], "optB88-vdW": [-11.0, -6.8, -3.8], "RPBE": [-10.0, -6.0, -3.1], "range": [1.2, 1.0, 0.9], "range_without_RPBE": [0.7, 0.7, 0.6]}}, "backward": {"rev-vdW-DF2_zero_point_change_to_the_top_eV": -0.05, "rev-vdW-DF2_prefactor_over_the_top_at_300_°C_per_s": "4.8e+12", "log10_rate_constant_per_s": {"rev-vdW-DF2": [-11.3, -7.1, -4.1], "r²SCAN+rVV10": [-13.9, -9.2, -5.9], "optB88-vdW": [-12.3, -7.9, -4.8], "RPBE": [-11.6, -7.3, -4.3], "range": [2.6, 2.1, 1.8], "range_without_RPBE": [2.6, 2.1, 1.8]}}}, "in_rev-vdW-DF2": {"apart": {"CH3CH*": "C to 1 Pt and 1 Si", "CH3*": "C to 1 Si", "CH*": "C to 1 Pt and 2 Si"}, "along_the_path": {"before": {"eV_against_the_top_on_the_structures_mesh": -2.25, "parting_C1–C3_Å": 1.5, "bonded": "C to 1 Pt and 1 Si"}, "top": {"eV_against_the_top_on_the_structures_mesh": 0.0, "parting_C1–C3_Å": 2.07, "bonded": "C to 1 Pt and 2 Si; C to 1 Si"}, "after": {"eV_against_the_top_on_the_structures_mesh": -2.17, "parting_C1–C3_Å": 3.21, "bonded": "C to 1 Pt and 2 Si; C to 1 Si"}}, "at_the_top": {"bonds_to_the_slab_Å": {"C1–Si(s)": [1.87, 2.31], "C1–Pt(s)": [2.2], "C3–Si(s)": [2.07]}, "own_bonds_Å": {"C1–H2": 1.1, "C3–H4": 1.11, "C3–H5": 1.1, "C3–H6": 1.1}, "bader_charge_e": -1.1, "bader_charges_e": {"C1": -0.91, "H2": 0.08, "C3": -0.47, "H4": 0.07, "H5": 0.06, "H6": 0.07}, "work_function_eV": {"clean": 5.07, "with_it": 4.57}, "d_band_centre_of_the_bonded_atoms_when_clean_eV": -3.52, "largest_move_of_a_slab_atom_Å": 0.25, "wavenumbers_cm-1": "487i 114 191 204 357 371 556 699 731 798 949 1185 1345 1404 2896 2928 3038 3039", "structure_Å": "C1 0.00 0.00 0.96; H2 0.61 -0.44 1.75; C3 -1.79 -0.21 1.97; H4 -2.77 0.30 1.90; H5 -1.85 -1.17 2.50; H6 -1.20 0.49 2.58; Pt(s) 0.22 -0.84 -1.06; Si(s) -1.94 -0.80 -0.01; Si(s) 0.21 1.56 -0.06"}}, "notes_on_the_results": {"doubts": ["CH* moves an atom of the slab by 0.8 Å, so it doesn't simply lie on the face as that was cut."]}, "run_times": ["a search for a fragment's poses with the learned potential PET-MAD (102 atoms): 256 s on 16 vCPUs (Intel Xeon).", "a search for a step's saddles with the learned potential PET-MAD (102 atoms): 2,293 s on 16 vCPUs (Intel Xeon).", "rev-vdW-DF2 search for a saddle and its ends in our DFT code, with the learned potential PET-MAD choosing the steps, 2 runs (102 atoms): 723 to 1,254 s each on 16 vCPUs (AMD EPYC, Intel Xeon).", "rev-vdW-DF2 relaxation of a slab in our DFT code (96 atoms): 43 s on 16 vCPUs (AMD EPYC).", "rev-vdW-DF2 single point on a slab in our DFT code, with a search for lower electronic states, 3 runs (96 to 102 atoms): 25 to 413 s each on 16 vCPUs (AMD EPYC, Intel Xeon).", "r²SCAN+rVV10 single point on a slab in our DFT code, with a search for lower electronic states, 2 runs (96 to 102 atoms): 137 to 461 s each on 16 vCPUs (AMD EPYC, Intel Xeon).", "optB88-vdW single point on a slab in our DFT code, with a search for lower electronic states, 2 runs (96 to 102 atoms): 42 to 58 s each on 16 vCPUs (AMD EPYC, Intel Xeon).", "RPBE single point on a slab in our DFT code, with a search for lower electronic states, 2 runs (96 to 102 atoms): 25 to 31 s each on 16 vCPUs (AMD EPYC).", "searches for saddles and their ends with a learned potential, and not DFT (102 atoms): 21 s on one shared H100.", "rev-vdW-DF2 force constants of an adsorbate by finite differences in our DFT code (102 atoms): 1,293 s on 16 vCPUs (Intel Xeon)."]}